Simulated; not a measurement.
{"fragment": "CH", "formula": "CH", "covered_by": "Al*, 13 in the cell, or 14.3 a nm²", "face": "CoAl(110)", "about": "Part of a network of reactions for the thermal atomic layer deposition of CoAl on itself. The slab was cut from the crystal at rev-vdW-DF2's lattice (a = 2.839 Å), and is 6.2 Å thick, with its lowest 50% of atoms held and Al and Co outermost. It's the face that NiAl and RhAl have lowest in rev-vdW-DF2, and its surface energy is 5% above that of CoAl's own lowest, (210), at the middle of the film's range of chemical potentials. In rev-vdW-DF2's tests of this slab with Cl, CO and an adatom, a finer k-mesh than the energies' moved an energy of adsorption by up to 0.02 eV (0.8%), a wider cell (where the site was the same) by 0.006 eV (0.3%), and more held layers by 0.04 eV (1.9%), where the percentages are of those energies' mean size. The clean slab has no moment in rev-vdW-DF2, but r²SCAN+rVV10 has a magnetic state that is 41 meV an atom lower, which isn't used.", "method": "Plane-wave PAW DFT in our DFT code. rev-vdW-DF2 made the structures and vibrations, from starts that learned potentials proposed, and r²SCAN+rVV10, optB88-vdW and RPBE are single points on those structures. optB88-vdW is close kin to rev-vdW-DF2, so their agreement shows little. RPBE has no dispersion, so it binds large fragments too weakly, to the slab and to each other. A star marks what is adsorbed. Energies are electronic, with no zero-point energy unless they say so. PET-MAD ran with D3 dispersion. The slab is Al32Co32, with its lowest 32 atoms held, in a cell of 0.91 nm² by 22.5 Å, with a dipole correction. Its k-mesh is 2×2 shifted for structures and 3×3 shifted for energies, which are extrapolated from a Gaussian smearing of 0.2 eV. Each energy had a search for lower electronic states. rev-vdW-DF2's also tested for a magnet, and the other methods have spin only where it found one. In a bond or a structure the slab's atoms are marked (s) and the layer's (l), and z is from the slab's highest atom under the layer alone. Atoms count as bonded within 1.22 times the sum of their covalent radii plus 0.1 Å, and hollows of different stacking aren't told apart. Wavenumbers are with the slab held still, so by the reduced mass the stretch of a bond to one of its atoms is too low, by up to about half where that atom is much the lighter. The layer is held still too, so the stretch of a heavy atom's bond to one of its light atoms can be several times too low. The layer serves as the surface. Its atoms stay near their places in the lowest arrangement found in which all touch the slab, and none of the slab's moves by over about 1.8 Å. Each energy is taken against that layer alone. Whatever the equation names is added to the whole layer. Whether such a layer would form, or last at a process's temperature, isn't tested here.", "the_layer_alone_in_rev-vdW-DF2": {"copies_by_their_bonds": {"Al to 2 Al and 2 Co": 8, "Al to 2 Al": 3, "no bond to the slab": 2}, "contacts_of_bonding_length_between_copies": {"Al–Al": 30}}, "known_errors": ["Against 9 binding energies of H, O and small molecules on Ru, Rh and Ir, derived from measurements, the mean absolute error was 0.33 eV (29% of the mean size) in rev-vdW-DF2, 0.49 (43%) in r²SCAN+rVV10, 0.33 (29%) in optB88-vdW and 0.29 (25%) in RPBE. In rev-vdW-DF2, all of them were too strong. RPBE's error is mostly that of NH₃ and two alkanes, which it binds too weakly or not at all. In rev-vdW-DF2, 7 differences between them of over 0.2 eV (0.61 on average) were 25% off, and 100% had the right sign. So rev-vdW-DF2 missed our pass mark (0.2 eV and 25%, with differences under 50% off and 85% right in sign). Trends between faces are barely tested. No measured case had a halogen, a precursor or a large ligand, or was on Mo or a compound.", "That check is of clean faces. Among spectators only two values were checked, water's binding among O on Ru and CO's barrier to burning among O on Rh (with 0.44 of a layer, against the measured 0.5), and the mean absolute error was 0.18 eV (20% of the mean size) in rev-vdW-DF2, 0.33 (37%) in r²SCAN+rVV10, 0.18 (21%) in optB88-vdW and 0.27 (30%) in RPBE. These are too few for a pass.", "A lower arrangement may exist. A fragment that is no step's reactant has seldom had such a start.", "Of 161 random states and tops on covered faces, a search twice as long from another seed found one lower by over 0.1 eV for 29 (18%), by 1.12 eV at most, and only a higher one for 25. It found one for 1 of the 2 that had none.", "In 14 random cases with no spin in the narrower cells, VASP's r²SCAN+rVV10 gave the saddles' heights over their two ends within 0.008 eV of this program's on average (1.0% of their mean size), and 0.04 eV at worst."], "search": "The learned potential PET-MAD relaxed 32 starts, and then 16 changes to the lowest. Another learned potential relaxed the lowest again, with more starts. DFT relaxed 5 of the proposed structures.", "reaction": "CH4(g) → CH* + 1.5 H2(g)", "its_energy_eV": {"covered": {"rev-vdW-DF2": 0.81, "r²SCAN+rVV10": 0.92, "optB88-vdW": 0.69, "RPBE": 1.24, "range": "0.55 eV, 60% of their mean size (0.23 eV without RPBE)", "signs": "agree"}, "clean": {"rev-vdW-DF2": 0.88, "r²SCAN+rVV10": 0.9, "optB88-vdW": 0.93, "RPBE": 1.24}}, "rise_from_the_clean_face_eV": {"rev-vdW-DF2": -0.07, "r²SCAN+rVV10": 0.02, "optB88-vdW": -0.24, "RPBE": 0.0, "range": "0.26 eV, of values near zero (0.26 eV without RPBE)", "signs": "too near zero to tell"}, "in_rev-vdW-DF2": {"bonded": "C to 4 Al", "bonded_on_the_clean_face": "C to 2 Al and 2 Co", "bonds_to_the_slab_Å": {"C1–Al(l)": [1.98, 2.0, 2.13, 2.13]}, "own_bonds_Å": {"C1–H2": 1.11}, "bader_charge_e": "not given, as its basins were doubtful", "work_function_eV": {"the_layer_alone": 4.09, "with_it": 3.94}, "wavenumbers_cm-1": "369 429 626 757 788 2933", "structure_Å": "C1 0.00 0.00 3.10; H2 0.12 0.18 4.19; Al(l) 1.02 1.44 2.22; Al(l) -1.55 1.02 2.06; Al(l) -1.15 -1.63 2.93; Al(l) 1.48 -1.12 2.06"}, "notes_on_the_results": {"doubts": ["CH* moves an atom of the slab or the layer by 0.77 Å, so it doesn't simply lie on the face as that was cut."]}, "run_times": ["a search for a fragment's layers with the learned potential PET-MAD (84 atoms): 1,540 s on 16 vCPUs (AMD EPYC).", "anneals by molecular dynamics, and relaxations with a learned potential, and not DFT (77 atoms): 107 s on one shared H100.", "relaxations with a learned potential, and not DFT, 2 runs (77 to 79 atoms): 1 to 5 s each on one shared H100.", "rev-vdW-DF2 relaxation of a slab in our DFT code, 10 runs (77 to 79 atoms): 40 to 131 s each on 16 vCPUs (AMD EPYC, Intel Xeon).", "rev-vdW-DF2 single point on a slab in our DFT code, with a search for lower electronic states, 4 runs (77 to 79 atoms): 17 to 401 s each on 16 vCPUs (AMD EPYC).", "a search for a fragment's poses with the learned potential PET-MAD (79 atoms): 133 s on 16 vCPUs (AMD EPYC).", "r²SCAN+rVV10 single point on a slab in our DFT code, with a search for lower electronic states, 2 runs (77 to 79 atoms): 81 to 134 s each on 16 vCPUs (AMD EPYC).", "optB88-vdW single point on a slab in our DFT code, with a search for lower electronic states, 2 runs (77 to 79 atoms): 31 to 40 s each on 16 vCPUs (AMD EPYC).", "RPBE single point on a slab in our DFT code, with a search for lower electronic states, 2 runs (77 to 79 atoms): 22 s each on 16 vCPUs (AMD EPYC).", "rev-vdW-DF2 force constants of an adsorbate by finite differences in our DFT code (79 atoms): 117 s on 16 vCPUs (AMD EPYC)."]}